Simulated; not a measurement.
{"formula": "V5Mo4Mn", "space_group": "P4/mmm", "property": "pair of antisites", "of": {"defect": "Mo and V on each other's sites", "charge": 0}, "method": {"name": "r²SCAN supercell, relaxed in a fixed cell", "program": "dft", "known_error": "It wasn't checked against measurement; in our tests larger cells changed it by up to 0.52 eV, and may change it by more where the two atoms aren't neighbours or leave their sites."}, "notes": ["Two nearby atoms of unlike elements, from among Mn, Mo and V, were exchanged in a ferrimagnetic supercell of 100 atoms that repeats every 9.6 Å, and all atoms were relaxed in the fixed cell.", "An element's sites are numbered in the order in which the structure lists them.", "The remaining notes are on the crystal's structure and ground state.", "r²SCAN can give a metal moments that are too large, or that the real one lacks, and can choose the wrong order."], "values": {"energy_to_exchange_two_nearby_atoms_eV": 0.14}, "structure": {"cell": {"a": 3.05, "c": 15.211}, "sites": [["V", "1a", 0, 0, 0], ["V", "2g", 0, 0, 0.2016], ["V", "2g", 0, 0, 0.4015], ["Mo", "2h", 0.5, 0.5, 0.1007], ["Mo", "2h", 0.5, 0.5, 0.3024], ["Mn", "1d", 0.5, 0.5, 0.5]], "relaxed_in": "r²SCAN", "starting_structure": "a calculated one from the Alexandria database"}, "ground_state": {"method": "r²SCAN", "program": "dft", "energy_above_hull_meV_per_atom": 22, "magnetic_order": "ferrimagnetic"}, "notes_on_the_results": {"notes": ["The cheapest pair is Mo2–V2 (2.65 Å), whose exchange takes 0.14 eV.", "The mean distance to the atoms that were nearest to each site goes from 2.64 to 2.64 Å with V on Mo2's site (1 Mo and 7 V) and from 2.65 to 2.66 Å with Mo on V2's site (7 Mo and 1 V).", "It changes the crystal's net moment by −0.20 μB.", "A learned potential (PET-OMat) gave DFT its first guesses, and found no other low minimum by pushing the atoms around this pair, leaving aside any in which it goes back. Also relaxed: Mo1–V1 (2.65 Å), at the same energy; Mo1–V2 (2.65 Å), 0.02 eV higher; Mn–Mo2 (3.01 Å), 0.03 eV higher; Mo2–V1 (5.08 Å), 0.05 eV higher; Mn–Mo1 (6.07 Å), 0.15 eV higher; Mn–Mo1 (6.80 Å), 0.16 eV higher; Mo2–V3 (2.63 Å), 0.22 eV higher; Mo1–V3 (5.06 Å), 0.30 eV higher; Mn–V3 (2.63 Å), 0.51 eV higher; Mn–V1 (7.91 Å), 0.84 eV higher; Mn–V2 (5.03 Å), 0.87 eV higher. Part of that comparison is only on the relaxation's coarser k-points."]}, "run_times": {"this_property": ["The learned potential PET-OMat, relaxations of a supercell with an antisite pair (100 atoms, 12 defect positions): 51 s on 16 vCPUs (AMD EPYC).", "r²SCAN relaxation in a fixed cell, 15 runs (100 atoms, 12 k-points, spin-polarised): from 3.0 min (3 steps) to 9.0 min (4 steps) on 16 vCPUs, summing to 81 min.", "r²SCAN single point, 32 runs (spin-polarised): from 38 s (10 atoms, 1,080 k-points) to 28 min (100 atoms, 12 k-points) on 16 vCPUs, summing to 2.8 h.", "r²SCAN single point (10 atoms, 120 k-points, spin-polarised): 59 s on 4 vCPUs (Intel Xeon).", "r²SCAN single point, 5 runs (100 atoms, 108 k-points, spin-polarised): 15 to 36 min each on 32 vCPUs, summing to 2.1 h.", "Together these used 134 vCPU-hours.", "Its runs, timed or not, include those on the perfect crystal."]}}